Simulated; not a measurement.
{"material": "Pt(001) on MgO(001) (rock salt structure)", "family": "metal films on oxides and halides", "design": {"metal": "Pt(001)", "substrate": "MgO(001)"}, "interface": "Pt(001) on MgO(001) (rock salt structure)", "metal_structure": "fcc", "model": "A clean film on a clean face, at 0 K. It is strained to a common cell with at least six of its atoms to a layer, and never to a smaller one or a multiple of that, even where the two lattices match, so it usually meets the face at many different sites. The work of adhesion is the work to part them, or twice the metal's surface energy if that is less. The contact angle follows from it by the Young–Dupré equation.", "method": "r²SCAN+rVV10 with PAW at 450 eV, in the DFT code. The learned potential PET-MAD searched for the face's reconstruction and the film's placing, and DFT relaxed the lowest that it found, with the ceramic's lower half held and the film's outer layers rigid. There is no dipole correction. Each material's crystal and surface energy, and an insulator's band edges, were calculated once beforehand, and aren't among this design's timed runs.", "check_against_measurements": {"summary": "The work of adhesion was compared with published wetting, mostly read at second hand (Harding 1970, Ogino 1973, Li 1992, Gladkikh 2015, and others). Nearly all is of liquid drops, whose works were divided by 0.78, the median ratio of the liquids' measured tensions to the calculated surface energies. On 46 pairs, changes were 0.73 J/m² off, against 0.84 for predicting none, but changes of substrate alone were no better than predicting none, and Fe, Co and Ni on silica came out about 1 J/m² too low. So the least change is supported only for a change of metal. A single contact angle, fitted to all pairs, does better, at 0.60. Pairs that reacted in the laboratory were left out, though some are allowed here, such as Ti on MgO. The angle was not scored, and the height and the barrier are unchecked. Three pairs that were found later, on Y₂O₃ and BaTiO₃, were missed by 0.4 to 0.6 J/m², and leave those figures nearly as they are. Only 16 of the listed crystals were compared, so the rest are unchecked, as are films of Sb, Bi and compounds.", "properties": {"work of adhesion": {"bar": "missed, with an error in a change of 0.73 J/m² where at most 0.45 was allowed, and 73% of signs right where 80% were needed", "least_change_taken_as_resolved": "0.8 J/m²"}}, "failed": {"a work of adhesion's change between two substrates": "an error in a change of 0.68 J/m², against a bar of 0.45 and 0.60 for predicting no change"}}, "work_of_adhesion_J_per_m2": 1.08, "work_to_part_J_per_m2": 1.08, "work_to_part_before_sides_relax_J_per_m2": 1.25, "work_to_part_by_PET_MAD_J_per_m2": 0.65, "given_back_as_sides_relax_J_per_m2": {"film": 0.1, "ceramic": 0.08}, "contact_angle_degrees": 125, "metal_surface_energy_J_per_m2": 2.5, "ceramic_surface_energy_mean_of_both_faces_J_per_m2": 1.26, "first_layer_above_highest_ceramic_atom_angstrom": 2.43, "first_layer_to_nearest_ceramic_atom": {"Pt–O": {"least_angstrom": 2.21, "mean_angstrom": 2.85, "film_atoms": 9, "film_atoms_near_the_least": 1, "near_means_within_angstrom": 0.35}, "Pt–Mg": {"least_angstrom": 2.77, "mean_angstrom": 2.9, "film_atoms": 9, "film_atoms_near_the_least": 9, "near_means_within_angstrom": 0.35}}, "in_the_top_angstrom_of_a_cell_of_the_bare_face": "1 O and 1 Mg", "area_angstrom2": 70.4, "film_principal_strains": [0.0075, 0.0075], "angle_as_laid_between_film_shortest_in_plane_bond_and_face_shortest_repeat_degrees": 45.0, "k_mesh": [3, 3, 1], "electron_barrier_with_HSE06_edges_eV": 4.2, "ceramic_HSE06_gap_on_its_mesh_eV": 6.61, "barrier_range_over_the_middle_atoms_eV": 0.43, "barrier_definition": "The bulk's HSE06 conduction edge, lined up on the electrostatic potential at the slab's middle atoms, less the slab's r²SCAN+rVV10 Fermi level. The range is the span of those atoms' line-ups. That span is between single sites of a thin, relaxed slab, and isn't the mean's error. In 173 test designs the innermost atoms alone moved the mean by at most about 0.25 eV.", "bulk_HSE06_and_r2SCAN_edges_seconds_on_16_CPUs": 3, "structure_relaxed_by_PET_MAD": {"cell_angstrom": [[5.933, 5.933, 0.0], [-5.933, 5.933, 0.0], [0.0, 0.0, 25.909]], "elements": ["O", "O", "O", "O", "O", "O", "O", "O", "Mg", "Mg", "Mg", "Mg", "Mg", "Mg", "Mg", "Mg", "O", "O", "O", "O", "O", "O", "O", "O", "Mg", "Mg", "Mg", "Mg", "Mg", "Mg", "Mg", "Mg", "O", "O", "O", "O", "O", "O", "O", "O", "Mg", "Mg", "Mg", "Mg", "Mg", "Mg", "Mg", "Mg", "O", "O", "O", "O", "O", "O", "O", "O", "Mg", "Mg", "Mg", "Mg", "Mg", "Mg", "Mg", "Mg", "Pt", "Pt", "Pt", "Pt", "Pt", "Pt", "Pt", "Pt", "Pt", "Pt", "Pt", "Pt", "Pt", "Pt", "Pt", "Pt", "Pt", "Pt", "Pt", "Pt", "Pt", "Pt", "Pt", "Pt", "Pt", "Pt", "Pt", "Pt", "Pt", "Pt", "Pt", "Pt", "Pt", "Pt", "Pt", "Pt"], "positions_angstrom": [[-1.483, 4.45, 5.5], [-1.483, 7.416, 5.5], [1.483, 1.483, 5.5], [1.483, 4.45, 5.5], [1.483, 7.416, 5.5], [-4.45, 4.45, 5.5], [4.45, 4.45, 5.5], [-1.483, 1.483, 5.5], [-2.966, 2.966, 5.54], [-2.966, 5.933, 5.54], [0.0, -0.0, 5.54], [-0.0, 2.966, 5.54], [0.0, 5.933, 5.54], [-0.0, 8.899, 5.54], [2.966, 2.966, 5.54], [2.966, 5.933, 5.54], [-2.966, 2.966, 7.622], [-2.966, 5.933, 7.622], [0.0, 0.0, 7.622], [0.0, 2.966, 7.622], [-0.0, 5.933, 7.622], [-0.0, 8.899, 7.622], [2.966, 2.966, 7.622], [2.966, 5.933, 7.622], [-1.483, 4.45, 7.622], [-1.483, 7.416, 7.622], [1.483, 1.483, 7.622], [1.483, 4.45, 7.622], [1.483, 7.416, 7.622], [-4.45, 4.45, 7.622], [4.45, 4.45, 7.622], [-1.483, 1.483, 7.622], [-1.466, 4.47, 9.731], [-1.463, 7.399, 9.738], [1.493, 1.487, 9.703], [1.469, 4.467, 9.726], [1.464, 7.402, 9.733], [-4.443, 4.444, 9.707], [4.448, 4.442, 9.705], [-1.487, 1.488, 9.7], [-2.964, 2.965, 9.738], [-2.974, 5.934, 9.742], [-0.0, 0.002, 9.735], [0.001, 2.957, 9.74], [0.003, 5.931, 9.706], [0.001, 8.909, 9.743], [2.967, 2.967, 9.738], [2.977, 5.934, 9.74], [-2.963, 2.966, 11.788], [-2.958, 5.934, 11.81], [0.002, 0.002, 11.772], [0.003, 2.971, 11.789], [0.008, 5.927, 12.023], [0.002, 8.895, 11.818], [2.969, 2.967, 11.792], [2.964, 5.935, 11.792], [-1.507, 4.421, 11.876], [-1.507, 7.442, 11.88], [1.478, 1.482, 11.882], [1.513, 4.422, 11.871], [1.515, 7.442, 11.878], [-4.45, 4.455, 11.876], [4.453, 4.458, 11.882], [-1.476, 1.479, 11.882], [0.086, 17.689, 14.225], [2.088, 15.68, 14.596], [-1.881, 19.643, 14.642], [-1.867, 15.67, 14.619], [0.11, 13.708, 14.58], [-3.83, 17.657, 14.531], [2.101, 19.634, 14.623], [4.059, 17.656, 14.576], [0.109, 21.592, 14.52], [0.116, 19.598, 16.473], [2.05, 17.648, 16.463], [4.08, 15.688, 16.512], [-1.831, 17.648, 16.472], [0.117, 15.716, 16.46], [2.076, 13.687, 16.515], [-3.856, 15.687, 16.499], [-1.854, 13.687, 16.526], [0.126, 11.703, 16.443], [0.119, 17.648, 18.446], [2.096, 15.671, 18.446], [-1.859, 19.626, 18.446], [-1.859, 15.671, 18.446], [0.119, 13.693, 18.446], [-3.836, 17.648, 18.446], [2.096, 19.626, 18.446], [4.074, 17.648, 18.446], [0.119, 21.604, 18.446], [0.119, 19.626, 20.409], [2.096, 17.648, 20.409], [4.074, 15.671, 20.409], [-1.859, 17.648, 20.409], [0.119, 15.671, 20.409], [2.096, 13.693, 20.409], [-3.836, 15.671, 20.409], [-1.859, 13.693, 20.409], [0.119, 11.715, 20.409]]}, "structure_relaxed_by_DFT": {"cell_angstrom": [[5.933, 5.933, 0.0], [-5.933, 5.933, 0.0], [0.0, 0.0, 25.909]], "elements": ["O", "O", "O", "O", "O", "O", "O", "O", "Mg", "Mg", "Mg", "Mg", "Mg", "Mg", "Mg", "Mg", "O", "O", "O", "O", "O", "O", "O", "O", "Mg", "Mg", "Mg", "Mg", "Mg", "Mg", "Mg", "Mg", "O", "O", "O", "O", "O", "O", "O", "O", "Mg", "Mg", "Mg", "Mg", "Mg", "Mg", "Mg", "Mg", "O", "O", "O", "O", "O", "O", "O", "O", "Mg", "Mg", "Mg", "Mg", "Mg", "Mg", "Mg", "Mg", "Pt", "Pt", "Pt", "Pt", "Pt", "Pt", "Pt", "Pt", "Pt", "Pt", "Pt", "Pt", "Pt", "Pt", "Pt", "Pt", "Pt", "Pt", "Pt", "Pt", "Pt", "Pt", "Pt", "Pt", "Pt", "Pt", "Pt", "Pt", "Pt", "Pt", "Pt", "Pt", "Pt", "Pt", "Pt", "Pt"], "positions_angstrom": [[-1.483, 4.45, 5.5], [-1.483, 7.416, 5.5], [1.483, 1.483, 5.5], [1.483, 4.45, 5.5], [1.483, 7.416, 5.5], [-4.45, 4.45, 5.5], [4.45, 4.45, 5.5], [-1.483, 1.483, 5.5], [-2.966, 2.966, 5.54], [-2.966, 5.933, 5.54], [0.0, -0.0, 5.54], [0.0, 2.966, 5.54], [0.0, 5.933, 5.54], [0.0, 8.899, 5.54], [2.966, 2.966, 5.54], [2.966, 5.933, 5.54], [-2.966, 2.966, 7.622], [-2.966, 5.933, 7.622], [0.0, 0.0, 7.622], [0.0, 2.966, 7.622], [0.0, 5.933, 7.622], [0.0, 8.899, 7.622], [2.966, 2.966, 7.622], [2.966, 5.933, 7.622], [-1.483, 4.45, 7.622], [-1.483, 7.416, 7.622], [1.483, 1.483, 7.622], [1.483, 4.45, 7.622], [1.483, 7.416, 7.622], [-4.45, 4.45, 7.622], [4.45, 4.45, 7.622], [-1.483, 1.483, 7.622], [-1.472, 4.474, 9.751], [-1.465, 7.401, 9.766], [1.495, 1.487, 9.716], [1.467, 4.467, 9.742], [1.458, 7.405, 9.754], [-4.445, 4.443, 9.723], [4.447, 4.438, 9.719], [-1.492, 1.49, 9.709], [-2.965, 2.965, 9.719], [-2.973, 5.934, 9.726], [-0.003, 0.003, 9.706], [-0.002, 2.961, 9.719], [0.0, 5.932, 9.692], [-0.001, 8.906, 9.727], [2.965, 2.967, 9.72], [2.972, 5.934, 9.72], [-2.966, 2.966, 11.792], [-2.977, 5.933, 11.852], [-0.004, 0.004, 11.744], [-0.001, 2.964, 11.795], [0.002, 5.929, 12.03], [-0.0, 8.912, 11.868], [2.964, 2.969, 11.8], [2.968, 5.933, 11.801], [-1.505, 4.417, 11.858], [-1.513, 7.443, 11.878], [1.465, 1.484, 11.83], [1.508, 4.423, 11.844], [1.517, 7.437, 11.862], [-4.456, 4.461, 11.827], [4.447, 4.469, 11.831], [-1.477, 1.478, 11.833], [0.118, 17.639, 14.231], [2.112, 15.65, 14.529], [-1.858, 19.62, 14.605], [-1.87, 15.657, 14.562], [0.114, 13.706, 14.455], [-3.806, 17.655, 14.391], [2.101, 19.626, 14.571], [4.057, 17.65, 14.45], [0.111, 21.567, 14.372], [0.123, 19.603, 16.395], [2.059, 17.637, 16.374], [4.099, 15.698, 16.412], [-1.838, 17.636, 16.394], [0.122, 15.705, 16.371], [2.063, 13.666, 16.416], [-3.874, 15.702, 16.4], [-1.838, 13.668, 16.424], [0.127, 11.697, 16.321], [0.113, 17.65, 18.302], [2.09, 15.672, 18.302], [-1.865, 19.627, 18.302], [-1.865, 15.672, 18.302], [0.113, 13.694, 18.302], [-3.842, 17.65, 18.302], [2.09, 19.627, 18.302], [4.068, 17.65, 18.302], [0.113, 21.605, 18.302], [0.113, 19.628, 20.265], [2.09, 17.65, 20.265], [4.068, 15.672, 20.265], [-1.865, 17.65, 20.265], [0.113, 15.672, 20.265], [2.09, 13.695, 20.265], [-3.842, 15.672, 20.265], [-1.865, 13.695, 20.265], [0.113, 11.717, 20.265]]}, "run_times": ["search of a film's placings with PET-MAD (100 atoms): 42 s on 16 vCPUs (Intel Xeon).", "r²SCAN+rVV10 relaxation of a slab, 5 runs (36 to 100 atoms): 83 to 177 s each on 16 vCPUs (AMD EPYC, Intel Xeon).", "r²SCAN+rVV10 levels of a slab (100 atoms): 92 s on 16 vCPUs (AMD EPYC)."]}